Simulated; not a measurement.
{"formula": "Ti2VZn", "space_group": "P4/mmm", "property": "orbital make-up of the electronic states", "method": {"name": "r²SCAN, with Löwdin's projections of the states", "program": "our DFT code", "known_error": "In our tests on 61 crystals, our DFT code and VASP agreed within 0.05 eV on a centre and 1 point on a share nine times in ten, but another choice of orbitals often changes a share by 10 to 60% of itself, and typically moves a centre by 0.1 eV, or by 0.3 for an early metal's d and 0.7 for a metal's p."}, "notes": ["Our DFT code projects the states on free atoms' orbitals, made orthogonal by Löwdin's method, and our own script averages over energy, so counts and shares are approximate.", "A shell's centre is the mean energy of the middle 80% of its filled states, over all its element's atoms, and its marks are the means around their 10% and 90% points. Its count includes its share of the bonds, so a formally empty shell has one too.", "In our tests against measurement (in arXiv:1505.05245 and arXiv:2007.11150), r²SCAN put the d states of Zn and Cd 1.6 to 3.2 eV too high.", "Energies are from the Fermi level, and states are counted down to −17 eV. A shell may have gaps between its marks, so its centre is a mean and needn't be a level. Weight in a distant band can pull a mark far out, and the centre too.", "Densities of states are of both spins, and are converged to about 5%, except beside narrow peaks and in dips. Those at the Fermi level are averaged over about 0.1 eV, so beside a steep edge they take in its tail.", "The rest of the states lies in shells that aren't named, such as most elements' outer s, or in no orbital, as between the atoms. Most metals' empty p shells aren't projected on, so their neighbours' counts and shares take in part of that weight.", "The remaining notes are on the crystal's structure and ground state.", "r²SCAN can give a metal moments that are too large, or that the real one lacks, and can choose the wrong order."], "caution": "The crystal's structure or ground state is in some doubt; see the notes after the results.", "values": {"filled_shells": {"Ti 3d": {"electrons_per_atom": 3.1, "centre_eV": -1.41, "lower_mark_eV": -3.4, "upper_mark_eV": -0.3}, "V 3d": {"electrons_per_atom": 3.9, "centre_eV": -1.72, "lower_mark_eV": -2.7, "upper_mark_eV": -0.7}, "Zn 3d": {"electrons_per_atom": 9.9, "centre_eV": -7.15, "lower_mark_eV": -7.3, "upper_mark_eV": -7.0}}, "states_at_the_fermi_level_per_eV_per_atom": 0.58, "mean_states_per_eV_per_atom_in_ranges_from_the_fermi_level": {"−1.5 to 0 eV": 1.01, "−0.3 to 0 eV": 0.91, "0 to 0.3 eV": 0.89, "0 to 1.5 eV": 1.06}, "shares_at_the_fermi_level_percent": {"Ti 3d": 62, "V 3d": 22, "the rest": 15}, "states_at_the_fermi_level_per_eV_per_atom_of_its_element": {"Ti 3d": 0.72, "V 3d": 0.51, "Zn 3d": 0.011}}, "structure": {"cell": {"a": 3.159, "c": 6.291}, "sites": [["Ti", "2g", 0, 0, 0.2505], ["V", "1c", 0.5, 0.5, 0], ["Zn", "1d", 0.5, 0.5, 0.5]], "relaxed_in": "r²SCAN", "starting_structure": "a calculated one from the Alexandria database"}, "ground_state": {"method": "r²SCAN", "program": "our DFT code", "energy_above_hull_meV_per_atom": 0, "magnetic_order": "antiferromagnetic"}, "notes_on_the_results": {"notes": ["Within 1.5 eV of the Fermi level the density of states, per eV and atom and averaged over about 0.1 eV, is highest (1.61) at +1.25 eV. Within 1.5 eV of the Fermi level it is lowest (0.58) at the Fermi level.", "The remaining notes are on the crystal's structure and ground state.", "Against the structure on which the magnetic orders were first compared, the lowest one's relaxation strains the crystal by up to 1.7% and shifts atoms by up to 0.05 Å."]}, "run_times": {"this_property": ["Our DFT code, r²SCAN single point with density of states (8 atoms, 384 k-points, 2,475-point k-mesh for the density of states, spin-polarised): 17 s on 16 vCPUs (AMD EPYC)."]}}